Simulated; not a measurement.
{"formula": "CrTaNbO6", "space_group": "P4_2nm", "property": "electronic permittivity and Born charges", "method": {"name": "HSE06 perturbation theory, with the ions held, on the structure from r²SCAN+U (U = 1 eV on Cr), in its magnetic order and averaged over that order's domains", "program": "dft", "known_error": "In our tests of HSE06 on 15 magnetic insulators, beside four in which it gave no value or didn't finish, the electronic permittivity was typically 6% from the measured one, and no crystal's mean error was much over 10%, except in two compounds of Eu, whose values were 20 and 51% too high, but no tested crystal had a moment on a 4d or 5d metal."}, "notes": ["The indices and the reflectance, at normal incidence, hold well below the gap and above the vibrations, and the polarisability is by Clausius and Mossotti's relation. A single permittivity is a mean over directions, and the single index and the reflectance follow from the mean electronic permittivity. The principal indices are listed lowest first, and the birefringence is their spread.", "Tensors have x along a and y in the plane of a and b, and a Born tensor is that of the atom at its site's listed position, with a row for each direction of the field. An element's sites are numbered in the structure's order.", "The structure's stability wasn't tested in HSE06.", "The values leave out spin–orbit coupling.", "The remaining notes are on the crystal's structure and ground state.", "r²SCAN+U can choose the wrong magnetic order, or give one to a crystal that really has none."], "caution": "Some of these results are doubtful; see the notes after them.", "values": {"electronic_permittivity": 6.15, "refractive_index": 2.48, "principal_refractive_indices": [2.369, 2.369, 2.687], "birefringence": 0.319, "reflectance_below_the_gap": 0.181, "electronic_polarisability_Å3_per_formula_unit": 15.2, "electronic_permittivity_tensor": [[5.61, 0, 0], [0, 5.61, 0], [0, 0, 7.22]], "born_charges_e": [{"site": "Cr", "mean": 3.75, "tensor": [[3.68, -0.65, 0], [-0.65, 3.68, 0], [0, 0, 3.88]]}, {"site": "Ta", "mean": 7.41, "tensor": [[6.88, -0.95, 0], [-0.95, 6.88, 0], [0, 0, 8.45]]}, {"site": "Nb", "mean": 5.17, "tensor": [[5.61, -1.62, 0], [-1.62, 5.61, 0], [0, 0, 4.29]]}, {"site": "O1", "mean": -2.2, "tensor": [[-2.29, -1.09, -0.25], [-1.09, -2.29, -0.25], [0.4, 0.4, -2.02]]}, {"site": "O2", "mean": -3.02, "tensor": [[-2.93, -1.73, 0.46], [-1.73, -2.93, 0.46], [0.68, 0.68, -3.18]]}, {"site": "O3", "mean": -2.95, "tensor": [[-2.87, -1.67, -0.36], [-1.67, -2.87, -0.36], [-0.69, -0.69, -3.12]]}]}, "structure": {"cell": {"a": 4.692, "c": 9.154}, "sites": [["Cr", "2a", 0, 0, 0], ["Ta", "2a", 0, 0, 0.3391], ["Nb", "2a", 0, 0, 0.6646], ["O", "4c", 0.2031, 0.2031, 0.4954], ["O", "4c", 0.1969, 0.1969, 0.1686], ["O", "4c", 0.1995, 0.1995, 0.8368]], "relaxed_in": "r²SCAN+U (U = 1 eV on Cr)", "starting_structure": "a calculated one from the Alexandria database"}, "ground_state": {"method": "r²SCAN+U", "program": "dft", "energy_above_hull_meV_per_atom": 16, "magnetic_order": "antiferromagnetic", "kind_of_order_is_decided_in_this_method": false}, "notes_on_the_results": {"notes": ["Where the gap without exact exchange is narrow or closed, as it is here, HSE06's electronic permittivity can be far off.", "The remaining notes are on the crystal's structure and ground state.", "The ground state's band edges weren't searched for again with spin–orbit coupling, so its gap with that may be too wide.", "The crystal has moments on Nb, which has no U, and in our tests on such compounds so narrow a gap in r²SCAN+U was typically a seventh of HSE06's."]}, "run_times": {"this_property": ["HSE06 single point (36 atoms, 24 k-points, spin-polarised): 11 min on 16 vCPUs (Intel Xeon).", "HSE06 DFPT permittivity and Born charges with their ground state (36 atoms, 24 k-points, further k-points of its own for the field's response, spin-polarised): 27 min on 32 vCPUs (Intel Xeon).", "Together these used 17 vCPU-hours."]}}